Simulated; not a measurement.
{"formula": "Ca2MnO4", "space_group": "Cmce", "property": "orbital make-up of the electronic states", "method": {"name": "r²SCAN+U (U = 1.7 eV on Mn), with Löwdin's projections of the states", "program": "our DFT code", "known_error": "In our tests on eleven compounds of Cr to Ni, VASP's U, which acts on other orbitals than our DFT code's, gave the d states 1 to 9 points more of the valence edge, in one made the lowest empty state another band's, and moved the d states' centre up by up to 0.4 eV and the anion's p down by up to 0.6 in the five where those were compared, while another choice of orbitals often changes a share by 10 to 60% of itself."}, "notes": ["Our DFT code projects the states on free atoms' orbitals, made orthogonal by Löwdin's method, and our own script averages over energy, so counts and shares are approximate.", "A shell's centre is the mean energy of the middle 80% of its filled states, over all its element's atoms, and its marks are the means around their 10% and 90% points. Its count includes its share of the bonds, so a formally empty shell has one too.", "What a shell has below the lowest energy that is counted, as in the 2s bands of N, O and F, is left out, so its count can be short.", "Energies are from the valence-band top, and states are counted down to −12 eV. A shell may have gaps between its marks, so its centre is a mean and needn't be a level. Weight in a distant band can pull a mark far out, and the centre too.", "The U lowers the filled states of the shell that it acts on and raises the empty ones, so these figures depend on its size.", "The shares of the highest filled and the lowest empty state are means over any states that are degenerate with them. Those within 0.3 eV can differ, since a flatter band nearby can outweigh that state.", "The rest of the states lies in shells that aren't named, such as most elements' outer s, or in no orbital, as between the atoms. Most metals' empty p shells aren't projected on, so their neighbours' counts and shares take in part of that weight.", "The empty d shell of Ca is projected on for the shares, and not for the counts.", "The d shell of Ca is wide enough to take in part of the neighbours' states, so its weight in the filled states can be too high.", "The remaining notes are on the crystal's structure and ground state.", "In our tests on oxides, the gap in r²SCAN with a U missed measured ones by 0.5 eV on average, and was about as often too wide as too narrow.", "r²SCAN+U can choose the wrong magnetic order, or give one to a crystal that really has none."], "structure": {"cell": {"a": 12.067, "b": 5.169, "c": 5.169}, "sites": [["Ca", "8d", 0.3514, 0, 0], ["Mn", "4a", 0, 0, 0], ["O", "8d", 0.161, 0, 0], ["O", "8f", 0, 0.2053, 0.2947]], "relaxed_in": "r²SCAN+U (U = 1.7 eV on Mn)", "starting_structure": "a calculated one from the Alexandria database"}, "values": {"filled_shells": {"Mn 3d": {"electrons_per_atom": 4.8, "centre_eV": -3.82, "lower_mark_eV": -5.5, "upper_mark_eV": -0.8}, "O 2p": {"electrons_per_atom": 5.2, "centre_eV": -1.99, "lower_mark_eV": -4.8, "upper_mark_eV": -0.4}}, "shares_within_0.3_eV_of_the_valence_band_top_percent": {"O 2p": 89, "Mn 3d": 6, "Ca 3d": 3, "the rest": 1}, "shares_within_0.3_eV_of_the_conduction_band_bottom_percent": {"Mn 3d": 80, "O 2p": 10, "Ca 3d": 1, "the rest": 9}, "shares_of_the_highest_filled_state_percent": {"O 2p": 94, "Mn 3d": 3, "Ca 3d": 2, "the rest": 1}, "shares_of_the_lowest_empty_state_percent": {"Mn 3d": 85, "O 2p": 5, "Ca 3d": 1, "the rest": 9}}, "ground_state": {"method": "r²SCAN+U", "program": "our DFT code", "energy_above_hull_meV_per_atom": 0, "magnetic_order": "antiferromagnetic"}, "notes_on_the_results": {"notes": ["The remaining notes are on the crystal's structure and ground state.", "The crystal's relaxation began in space group Pbca with 28 atoms in the primitive cell, and ended within 0.03 Å of the higher symmetry of space group Cmce."]}, "run_times": {"this_property": ["Our DFT code, r²SCAN+U single point with density of states, 2 runs (28 atoms, 75 k-points, 605-point k-mesh for the density of states, spin-polarised): 78 to 99 s each on 16 vCPUs (AMD EPYC).", "Of these, the runs added for the analysis of the shells (methods run: r²SCAN+U) used 21 vCPU-minutes.", "Of these, the runs added for the analysis of the band edges (methods run: r²SCAN+U) used 26 vCPU-minutes.", "A calculation may also rest on runs that weren't added for it."]}}